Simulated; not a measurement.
{"formula": "Ni5AgGa4", "space_group": "P4/mmm", "property": "plasma frequency and Fermi velocity", "method": {"name": "r²SCAN", "program": "The DFT code and BoltzTraP2 26.3.1", "known_error": "In our tests on 28 metals, its plasma frequencies missed the measured ones by 13% in the median and were mostly too high, most of all in the magnets Fe and FeSn, at 1.7 and 2.6 times the measured."}, "notes": ["BoltzTraP2 interpolated the bands from 7038 irreducible k-points. The sums over the Fermi surface are at 300 K, without spin–orbit coupling. The plasma frequency is Drude's, unscreened. All electrons are taken to have one mean free path λ, which isn't calculated. Correlations that make electrons heavier are left out."], "values": {"plasma_frequency_eV": 6.1, "rms_fermi_velocity_1e5_m_per_s": 6.41, "resistivity_times_mean_free_path_1e-16_ohm_m2": 8.68, "lowest_plasma_frequency_eV": 5.85, "highest_plasma_frequency_eV": 6.22, "resistivity_times_mean_free_path_along_best_axis_1e-16_ohm_m2": 8.1, "resistivity_times_mean_free_path_along_worst_axis_1e-16_ohm_m2": 10.2}, "structure": {"cell": {"a": 2.862, "c": 15.001}, "sites": [["Ni", "1a", 0, 0, 0], ["Ni", "2g", 0, 0, 0.1926], ["Ni", "2g", 0, 0, 0.3799], ["Ag", "1d", 0.5, 0.5, 0.5], ["Ga", "2h", 0.5, 0.5, 0.0968], ["Ga", "2h", 0.5, 0.5, 0.2917]], "relaxed_in": "r²SCAN", "starting_structure": "a calculated one from the Alexandria database"}, "ground_state": {"method": "r²SCAN", "program": "dft", "energy_above_hull_meV_per_atom": 82, "magnetic_order": "none"}, "notes_on_the_results": {"notes": ["The plasma frequency is 6.22 eV in the ab plane and 5.85 along c, with a root mean square of 6.10. On their own k-mesh, these sums have 0.43 states per eV and atom at the Fermi level.", "The resistivity times λ is 8.10 × 10⁻¹⁶ Ω m² in the ab plane and 10.2 along c, with a harmonic mean of 8.68."]}, "run_times": {"this_property": ["r²SCAN single point with band energies (10 atoms, 392 k-points, bands at 77 k-points): 40 s on 4 vCPUs (Intel Xeon).", "r²SCAN single point with band energies, 17 runs (10 atoms, 392 k-points): from 15 s (bands at 320 k-points) to 84 s (bands at 1,020 k-points) on 16 vCPUs (Intel Xeon), summing to 10 min.", "BoltzTraP2, band interpolation and Boltzmann transport, 5 runs (10 atoms, 8 bands): from 10 s (77 irreducible k-points) to 56 s (2,700 irreducible k-points) on 4 vCPUs (Intel Xeon), summing to 1.8 min.", "BoltzTraP2, band interpolation and Boltzmann transport (10 atoms, 8 bands, 7,038 irreducible k-points): 3.8 min on 32 vCPUs (AMD EPYC).", "Together these used 4.9 vCPU-hours."]}}